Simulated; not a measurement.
{"formula": "Ag2InAsTe4", "space_group": "I-4", "property": "spin–orbit splittings at the band edges", "method": {"name": "r²SCAN with spin–orbit coupling", "program": "dft", "known_error": "In our tests on 11 semiconductors with no atom heavier than tellurium, r²SCAN's split-off energies were typically 5% under the measured ones (in Carrier and Wei, arXiv:cond-mat/0403409), while its gaps are usually too narrow, and its spin splittings have had only one test against measurement (Sakano et al., arXiv:1205.3005)."}, "notes": ["The bands, and so the gap, were made self-consistent with spin–orbit coupling, with no atom moved.", "Coordinates of k are in the reciprocal axes of the conventional cell.", "The remaining notes are on the crystal's structure and ground state.", "r²SCAN+rVV10 puts Cu's and Ag's filled d levels too high, so such a compound's gap is typically 0.6 to 1.1 eV too narrow, and can close."], "values": {"r²SCAN_gap_without_the_coupling_eV": 0.72, "r²SCAN_gap_with_the_coupling_eV": 0.63, "valence_top_at": "near k = (0.32, 0.07, 0.02)", "conduction_bottom_at": "near k = (0.48, 0.5, 0.02)", "valence_spin_splitting_meV": 150, "conduction_spin_splitting_meV": 9, "conduction_spin_splitting_coefficient_α_eV_Å": 0.33}, "structure": {"cell": {"a": 6.487, "c": 12.683}, "sites": [["Ag", "2a", 0, 0, 0], ["Ag", "2c", 0, 0.5, 0.25], ["In", "2b", 0, 0, 0.5], ["As", "2d", 0, 0.5, 0.75], ["Te", "8g", 0.2457, 0.2498, 0.1255]], "relaxed_in": "r²SCAN+rVV10", "starting_structure": "a calculated one from the Alexandria database"}, "ground_state": {"method": "r²SCAN+rVV10", "program": "dft", "energy_above_hull_meV_per_atom": 110, "magnetic_order": "none"}, "notes_on_the_results": {"notes": ["Without the coupling, neither edge is a threefold level that lies clear of the other bands, so no split-off energy is given.", "Spins at the valence edge: the band's two branches lie 147 meV apart. The edge is a valley away from the k-points at which time reversal makes them meet, so it has no linear coefficient. Of such points the band comes nearest to the edge at the zone-boundary point k = (0.5, 0, 0.5), 111 meV lower, near which its branches part by 2αk, with α of 0.54 eV Å roughly along [0 1 0], 0.30 roughly along [1 0 0], and 0.05 at right angles to both.", "Spins at the conduction edge: the band's two branches lie 9.2 meV apart. The edge lies 0.017 Å⁻¹ from the zone-boundary point k = (0.5, 0.5, 0), where time reversal makes them meet, and under 1 meV lower than the band there. Near that point they part by 2αk, with a linear coefficient α of 0.33 eV Å along [2 1 0], 0.13 along [0 0 1], and next to nothing at right angles to both. The spins turn the opposite way to k as k goes round the point, in Dresselhaus's pattern. Their component along any one axis makes up at most 85% of their squared length, with each direction of k weighted by its splitting squared. The points that are equivalent to it, or nearly, have other axes, and over them all the share is 43%. Rashba's pattern makes up 6% of the spins' squared length, with the same weights."]}, "run_times": {"this_property": ["r²SCAN single point, 2 runs (8 atoms): 14 s (32 k-points) and 19 s (128 k-points) on 4 vCPUs.", "r²SCAN single point with band energies, 3 runs (8 atoms, 5×5×5 k-mesh): from 15 s (bands at 21 k-points) to 35 s (bands at 81 k-points) on 4 vCPUs, summing to 81 s.", "r²SCAN+SOC single point with band energies (8 atoms, 75 k-points, with a search for the band edges over many further k-points): 30 s on 16 vCPUs (AMD EPYC).", "Together these used 16 vCPU-minutes."]}}